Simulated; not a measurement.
{"formula": "CaCoSnO4", "space_group": "Imma", "property": "band gap and magnetic moments under pressure", "method": {"name": "r²SCAN+U (U = 2.3 eV on Co), from cells of slightly less and more volume with the shape and atoms relaxed, at 0 K", "program": "dft", "known_error": "In our tests of r²SCAN on nine mostly stiff crystals without moments, the gap's dE/d ln V was on average 1.0 eV from the measured one and its dE/dP 7 meV per GPa, though a soft crystal's error per GPa can be many times that, and those tests say nothing of a magnet's slopes."}, "notes": ["The slopes leave out spin–orbit coupling, which can change them.", "The remaining notes are on the crystal's structure and ground state.", "In our tests on oxides, the gap in r²SCAN with a U missed measured ones by 0.5 eV on average, and was about as often too wide as too narrow.", "r²SCAN+U can choose the wrong magnetic order, or give one to a crystal that really has none."], "values": {"gap_slope_with_pressure_meV_per_GPa": 14.7, "gap_slope_with_log_volume_eV": -2.0, "least_direct_gap_slope_with_log_volume_eV": -2.0, "log_moment_slope_with_log_volume": 0.05, "hydrostatic_bulk_modulus_GPa": 136}, "structure": {"cell": {"a": 6.32, "b": 6.333, "c": 9.224}, "sites": [["Ca", "4e", 0, 0.25, 0.6359], ["Co", "4c", 0.25, 0.25, 0.25], ["Sn", "4a", 0, 0, 0], ["O", "8h", 0, 0.0285, 0.2211], ["O", "8i", 0.2182, 0.25, 0.0076]], "relaxed_in": "r²SCAN+U (U = 2.3 eV on Co)", "starting_structure": "a calculated one from the Alexandria database"}, "ground_state": {"method": "r²SCAN+U", "program": "dft", "energy_above_hull_meV_per_atom": 57, "band_gap_eV": 2.29, "band_gap_with_spin_orbit_eV": 2.28, "magnetic_order": "antiferromagnetic"}, "notes_on_the_results": {"notes": ["With 2% less and more volume (steps of 0.02 in ln V), and the shape and atoms relaxed, in the same magnetic order, the pressure changes by +2.85 and −2.61 GPa, which is a bulk modulus of 136 GPa. Each 1% of volume changes a by 0.40%, b by 0.30% and c by 0.30%.", "The r²SCAN+U gap changes by +40 meV when squeezed and by −40 meV when stretched, so dE/d ln V is −2.00 eV and dE/dP is 14.7 meV per GPa.", "The gap stays direct, so the least direct gap has nearly the same slope.", "The integral of the spin density's size, which is 0.42 μB per atom, changes by −0.10% when squeezed and by +0.10% when stretched, so d ln m/d ln V is 0.05."]}, "run_times": {"this_property": ["r²SCAN+U relaxation in a fixed cell, 6 runs (28 atoms, 100 k-points, spin-polarised): from 39 s (2 steps) to 84 s (5 steps) on 16 vCPUs, summing to 6.6 min.", "r²SCAN+U single point with band energies, 3 runs (28 atoms, 100 k-points, bands at 47 k-points, spin-polarised): 23 to 43 s each on 16 vCPUs, summing to 93 s.", "Together these used 2.2 vCPU-hours."]}}